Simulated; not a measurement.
{"conductor": "W (bcc)", "grain_boundary": "asymmetric 35.4° boundary (1 -4 1)/(-11 -4 5) (Σ27)", "guest": "O", "series": ["One O atom in each repeat of the asymmetric 35.4° boundary (1 -4 1)/(-11 -4 5) (Σ27) of W (bcc)"], "method_of_the_energies": "Plane-wave PAW DFT in our DFT code, at 0 K, without vibrations or spin–orbit coupling. The periodic cell has 244 atoms, and two boundaries about 15 Å apart, which an inversion makes alike. r²SCAN relaxed its atoms (to 0.015 eV/Å, on a coarser mesh, and without the program's test for saddles) and its third vector. The energies are single points on a mesh of 16 k-points in the whole zone, in a single layer along the normal, with a Gaussian smearing of 0.15 eV extrapolated to none, and with the search for lower electronic states on. Those in PBEsol and RPBE are on r²SCAN's structures, scaled evenly to each method's own bulk volume. The plane waves fade out smoothly around 540 eV in r²SCAN, 510 eV in PBEsol and 510 eV in RPBE. The segregation energy is the cost of moving the guest to the boundary from the perfect crystal, so a negative one favours the boundary. In the perfect crystal the guest has the lowest of 4 forms that r²SCAN relaxed, in holes that a learned potential proposed or in an atom's place. That cell is fixed, and has 144 sites and 64 k-points. Any of the host's atoms that are gained or lost count at the bulk's energy. The clean boundary has the same cutoffs and k-points.", "method_of_the_resistance": "Landauer transmission at zero bias between two semi-infinite perfect crystals, from plane-wave PAW DFT in our DFT code, in r²SCAN, PBEsol and LAK (the meta-GGA of Lebeda, Aschebrock and Kümmel), all on one structure. The junction's potential comes from a slab of 365 atoms, with about 15 Å or more of each crystal, k-points that span 38 Å or more, a Gaussian smearing of 0.1 eV and no search for lower electronic states. Each crystal's potential comes from a bulk run of its own. The plane waves fade out smoothly around 540 eV in r²SCAN, 510 eV in PBEsol and 570 eV in LAK. The conductance per area, G, is averaged over the electrons' energies at 300 K, with the atoms at rest, and is summed over 42 inequivalent k-points in r²SCAN, on a fixed mesh of 10×8. With G₁ and G₂ the perfect crystals' ballistic conductances, the specific resistance is 1/G − (1/G₁ + 1/G₂)/2, a formula that takes the arriving electrons' directions to be randomised. 1 fΩ m² is 10⁻¹⁵ Ω m². The junction is one boundary of the periodic cell, cut midway to the next on each side, and not relaxed again. The program's second, refined self-consistent run was left out.", "structure_found_by": "The clean boundary is the lowest that r²SCAN relaxed after a search on learned potentials. The learned potential PET-MAD relaxed one O atom in each of 226 of the boundary's holes, which gave 88 unlike sites that lie within 4 Å of its plane and beside a disturbed atom. This series takes that potential's three lowest, and others spread evenly over its ranks. This one was number 2 from the lowest, and r²SCAN relaxed it, with no annealing. The guests repeat with the cell.", "tests": "For three lone O and C atoms at such boundaries in Ru and Cu, finer meshes at the boundary changed the segregation energy by at most 0.025 eV (2.5%). A finer sum over k-points, with 15 Å of each crystal in place of 11, changed the added resistance by at most 3% of itself. Thicker grains weren't tested with a guest. Without one, grains about 1.7 times as thick changed the resistance by 7% in MoSi2, by 4% in Cu and by under 2% in seven other conductors. On 15 ordered grain boundaries in 11 conductors, 25 Å of each crystal in the slab changed the resistance by at most 0.5%. As a second code, SIESTA with TBtrans repeated 21 of our smaller general boundaries and faults in PBEsol, on the same structures and by the same formula. Of those, 9 had guests, and all were drawn at random. Our DFT code's whole resistance differed from SIESTA's by a median 0.9%, and by at most 19%.", "lab_check": "We found no usable measurement of what a known amount of an impurity adds to a boundary's resistance. On elemental metals' clean boundaries this method missed its lab check, as in earlier studies, since real polycrystals resisted up to several times as much. These energies haven't been compared with measurements.", "geometry": {"chosen": "At random, from the boundaries with unlike planes on the two sides that fit a small periodic cell, are turned by over 15° and lie over 10° from a symmetric one, leaving out those near Σ3 to Σ11. It stands for a general boundary, but isn't a draw from a real film's.", "lower grain": {"plane": "(1 -4 1)", "along_x": "[-1 -1 -3]"}, "upper grain": {"plane": "(-11 -4 5)", "along_x": "[-1 -1 -3]"}, "disorientation_deg": 35.4, "that_smallest_equivalent_rotation's_axis_from_the_boundary's_normal_deg": 18, "sigma": 27, "largest_strain_of_either_grain_in_the_plane_percent": 0.0, "r²SCAN_lattice_constants_A": [3.169, 3.169, 3.169]}, "doubts": ["Some of these results are doubtful; see the notes after them."], "guests_per_nm2": 0.78, "segregation_energy_eV": {"r²SCAN": -3.39, "PBEsol": -3.21, "RPBE": -3.12}, "resistance": {"r²SCAN": {"specific_resistance_fOhm_m2": 1.58, "conductance_per_fOhm_m2": 0.3644, "perfect_crystal's_ballistic_conductance_per_fOhm_m2": {"lower grain": 0.867, "upper grain": 0.846}, "percent_of_channels_reflected": {"lower grain": 58.0, "upper grain": 56.9}, "percent_that_must_reflect_for_want_of_a_channel_at_the_same_wavevector_of_this_cell": {"lower grain": 6.0, "upper grain": 3.0}, "change_in_the_resistance_on_every_other_k_point_percent": 1.6}, "PBEsol": {"specific_resistance_fOhm_m2": 1.45, "conductance_per_fOhm_m2": 0.397, "perfect_crystal's_ballistic_conductance_per_fOhm_m2": {"lower grain": 0.948, "upper grain": 0.929}, "percent_of_channels_reflected": {"lower grain": 58.1, "upper grain": 57.3}, "percent_that_must_reflect_for_want_of_a_channel_at_the_same_wavevector_of_this_cell": {"lower grain": 6.0, "upper grain": 4.0}, "change_in_the_resistance_on_every_other_k_point_percent": 0.4}, "LAK": {"specific_resistance_fOhm_m2": 1.87, "conductance_per_fOhm_m2": 0.3122, "perfect_crystal's_ballistic_conductance_per_fOhm_m2": {"lower grain": 0.764, "upper grain": 0.735}, "percent_of_channels_reflected": {"lower grain": 59.1, "upper grain": 57.5}, "percent_that_must_reflect_for_want_of_a_channel_at_the_same_wavevector_of_this_cell": {"lower grain": 7.0, "upper grain": 3.0}, "change_in_the_resistance_on_every_other_k_point_percent": 1.8}, "PBEsol+SOC": {"no_result": "It ran out of memory."}}, "its_range_across_methods_as_percent_of_their_mean": 25.4, "resistivity_that_one_such_boundary_across_a_line_every_10_nm_would_add_uOhm_cm": {"r²SCAN": 15.8, "PBEsol": 14.5, "LAK": 18.7}, "the_clean_boundary": {"r²SCAN_energy_J_m2": 2.85, "specific_resistance_fOhm_m2": {"r²SCAN": 1.45, "PBEsol": 1.36, "LAK": 1.66}}, "added_resistance": {"fOhm_m2": {"r²SCAN": 0.124, "PBEsol": 0.089, "LAK": 0.212}, "as_percent_of_the_clean": {"r²SCAN": 8.5, "PBEsol": 6.5, "LAK": 12.8}, "agreement": "Every method has the resistance rise.", "fOhm_m2_on_every_other_k_point": {"r²SCAN": 0.131, "PBEsol": 0.111, "LAK": 0.221}}, "the_boundary": {"about": "In r²SCAN, against the perfect crystal with as many atoms. An atom is disturbed if its dozen or so nearest neighbours lie, as a root mean square, over 0.27 Å from their places on either side. Those counts, the distances and the holes are of the host's atoms alone. A guest's neighbours reach to 1.25 times its shortest bond to another element, allowing for the atoms' sizes.", "guests": [{"height_over_the_boundary's_plane_A": 0.7, "neighbours_A": [["W", 2.02], ["W", 2.02], ["W", 2.03], ["W", 2.05]], "Voronoi_volume_A3": 12.6, "Bader_charge_e": -1.3}], "the_guest_in_the_bulk": {"sort": "an added atom", "neighbours_A": [["W", 1.95], ["W", 1.95], ["W", 1.96], ["W", 1.96]], "Voronoi_volume_A3": 10.2, "Bader_charge_e": -1.31}, "farthest_that_a_host_atom_moved_A": 0.91, "with_the_guests": {"repeat's_area_A2": 127.8, "excess_volume_A3_per_A2": 0.37, "disturbed_atoms_per_nm2": 36.8, "thickness_of_their_layer_A": 7.6, "change_in_pairs_within_3.83_A_per_nm2": {"W–W": -9.4}, "shortest_distances_A": {"W–W": {"here": 2.51, "in_the_bulk": 2.74}}, "roomiest_hole's_distance_to_its_atoms_A": {"here": 2.26, "in_the_bulk": 1.77}}, "clean": {"repeat's_area_A2": 127.8, "excess_volume_A3_per_A2": 0.29, "disturbed_atoms_per_nm2": 37.6, "thickness_of_their_layer_A": 6.4, "change_in_pairs_within_3.83_A_per_nm2": {"W–W": -9.4}, "shortest_distances_A": {"W–W": {"here": 2.55, "in_the_bulk": 2.74}}, "roomiest_hole's_distance_to_its_atoms_A": {"here": 2.11, "in_the_bulk": 1.77}}}, "structure": {"repeat_in_the_plane_A": [[10.5103, 0.0, 0.0], [0.4777, 12.1613, 0.0]], "lower_crystal": {"fills_the_heights_below_A": -0.373, "vectors_A": [[-1.911, -4.0538, 0.0], [5.2552, 0.0, 0.0], [-2.8664, -1.126, 0.7469]], "atoms_A": [["W", 5.494, 6.081, 0.0]]}, "atoms_between_A": [["W", 7.407, 10.135, -0.018], ["W", 2.152, 10.135, -0.015], ["W", 5.494, 6.081, 0.0], ["W", 0.239, 6.081, 0.0], ["W", 8.836, 2.026, 0.015], ["W", 3.581, 2.027, 0.018], ["W", 9.796, 9.007, 0.73], ["W", 4.541, 9.006, 0.731], ["W", 5.97, 0.903, 0.76], ["W", 0.716, 0.903, 0.761], ["W", 7.882, 4.953, 0.762], ["W", 2.627, 4.953, 0.763], ["W", 6.927, 7.878, 1.478], ["W", 1.673, 7.878, 1.48], ["W", 8.836, 11.942, 1.489], ["W", 3.581, 11.941, 1.491], ["W", 10.27, 3.827, 1.512], ["W", 5.015, 3.827, 1.515], ["W", 5.966, 10.819, 2.216], ["W", 0.713, 10.818, 2.217], ["W", 9.315, 6.746, 2.235], ["W", 4.059, 6.745, 2.235], ["W", 7.4, 2.709, 2.263], ["W", 2.147, 2.707, 2.265], ["W", 8.357, 9.685, 2.956], ["W", 3.104, 9.684, 2.959], ["W", 6.445, 5.621, 3.002], ["W", 1.191, 5.62, 3.003], ["W", 9.786, 1.584, 3.006], ["W", 4.531, 1.586, 3.012], ["W", 10.755, 8.551, 3.702], ["W", 5.498, 8.549, 3.704], ["W", 6.919, 0.471, 3.746], ["W", 1.668, 0.466, 3.749], ["W", 8.83, 4.494, 3.773], ["W", 3.577, 4.49, 3.78], ["W", 7.879, 7.414, 4.45], ["W", 2.626, 7.412, 4.455], ["W", 9.774, 11.508, 4.456], ["W", 4.522, 11.509, 4.46], ["W", 0.708, 3.379, 4.521], ["W", 5.96, 3.379, 4.529], ["W", 6.918, 10.384, 5.139], ["W", 1.667, 10.387, 5.15], ["W", 10.265, 6.288, 5.231], ["W", 5.007, 6.29, 5.235], ["W", 8.347, 2.262, 5.274], ["W", 3.09, 2.256, 5.287], ["W", 9.335, 9.22, 5.868], ["W", 4.076, 9.228, 5.871], ["W", 0.215, 1.146, 5.99], ["W", 5.459, 1.149, 6.005], ["W", 7.394, 5.163, 6.015], ["W", 2.145, 5.159, 6.024], ["W", 1.227, 8.089, 6.648], ["W", 6.476, 8.093, 6.653], ["W", 7.841, 0.096, 6.769], ["W", 9.791, 4.035, 6.8], ["W", 2.582, 0.104, 6.825], ["W", 4.535, 4.02, 6.827], ["W", 5.401, 11.087, 7.357], ["W", 10.669, 11.06, 7.357], ["W", 8.828, 6.986, 7.443], ["W", 3.572, 6.984, 7.452], ["W", 1.609, 2.861, 7.578], ["W", 6.856, 2.873, 7.579], ["W", 7.904, 9.995, 7.901], ["W", 2.666, 9.997, 7.921], ["W", 0.711, 5.883, 8.229], ["W", 5.959, 5.899, 8.23], ["W", 9.506, 1.756, 8.348], ["W", 4.224, 1.703, 8.531], ["W", 5.145, 8.808, 8.783], ["W", 10.417, 8.769, 8.792], ["W", 8.243, 4.526, 8.946], ["W", 2.988, 4.485, 8.96], ["W", 6.459, 11.237, 9.8], ["W", 1.256, 11.236, 9.803], ["W", 9.117, 11.333, 9.965], ["W", 7.744, 8.579, 9.973], ["W", 2.513, 8.605, 10.004], ["W", 3.856, 11.53, 10.06], ["O", 8.663, 1.183, 10.121], ["W", 6.713, 1.721, 10.153], ["W", 0.258, 4.006, 10.161], ["W", 5.47, 4.049, 10.174], ["W", 1.717, 1.701, 10.211], ["W", 4.108, 6.457, 10.236], ["W", 9.385, 6.451, 10.241], ["W", 4.988, 9.242, 11.284], ["W", 10.241, 9.239, 11.288], ["W", 6.436, 6.852, 11.363], ["W", 1.188, 6.852, 11.363], ["W", 4.018, 2.205, 11.588], ["W", 7.876, 4.531, 11.589], ["W", 2.61, 4.542, 11.599], ["W", 9.342, 2.252, 11.706], ["W", 5.962, 12.108, 12.146], ["W", 0.718, 12.096, 12.152], ["W", 7.411, 9.775, 12.36], ["W", 2.153, 9.778, 12.376], ["W", 8.802, 7.395, 12.673], ["W", 3.55, 7.406, 12.679], ["W", 5.01, 5.055, 12.812], ["W", 10.271, 5.066, 12.819], ["W", 6.438, 2.735, 12.961], ["W", 1.19, 2.746, 12.984], ["W", 2.63, 0.449, 13.194], ["W", 7.888, 0.443, 13.275], ["W", 4.515, 10.285, 13.615], ["W", 9.77, 10.281, 13.63], ["W", 5.959, 7.919, 13.873], ["W", 0.704, 7.924, 13.88], ["W", 7.388, 5.601, 14.084], ["W", 2.132, 5.601, 14.089], ["W", 3.574, 3.274, 14.255], ["W", 8.83, 3.286, 14.266], ["W", 4.991, 0.974, 14.514], ["W", 10.26, 0.971, 14.529], ["W", 6.918, 10.786, 14.82], ["W", 1.668, 10.787, 14.834], ["W", 8.345, 8.463, 15.129], ["W", 3.088, 8.459, 15.13], ["W", 4.523, 6.129, 15.339], ["W", 9.78, 6.136, 15.35]], "upper_crystal": {"fills_the_heights_above_A": 15.432, "vectors_A": [[-5.2552, 0.0, 0.0], [-0.4777, -12.1613, 0.0], [1.4332, -2.3272, 0.249]], "atoms_A": [["W", 5.957, 3.809, 15.556]]}}, "notes_on_the_results": {"doubts": ["The host has changed its form, which the added resistance includes. With the guests taken out again, r²SCAN relaxes it to 0.01 eV a repeat above the clean form, where it has 1.62 fΩ m² against the clean form's 1.45."]}, "run_times": ["relaxations of the guest in the boundary's holes, on the learned potential PET-MAD (244 atoms): 1,123 s on 32 vCPUs (AMD EPYC).", "r²SCAN relaxation of the boundary with its guest, in our DFT code (244 atoms): 235 s on 32 vCPUs (AMD EPYC).", "r²SCAN single points of the grains' perfect crystals, in our DFT code, 2 runs (1 atoms): 8 to 42 s each on 16 vCPUs (AMD EPYC).", "r²SCAN relaxation of the clean boundary, in our DFT code (242 atoms): 199 s on 32 vCPUs (AMD EPYC 9755).", "relaxations of the guest in the perfect crystal's holes, on the learned potential PET-MAD (145 atoms): 71 s on 32 vCPUs (AMD EPYC).", "r²SCAN relaxation of the guest in the perfect crystal, in our DFT code, 4 runs (144 to 145 atoms): 389 to 1,197 s each on 16 vCPUs (AMD EPYC, AMD EPYC 9755, Intel Xeon 6975P-C).", "r²SCAN single point of the perfect supercell, in our DFT code (144 atoms): 247 s on 16 vCPUs (Intel Xeon).", "r²SCAN single point of the guest in the perfect crystal, in our DFT code (145 atoms): 95 s on one H100.", "r²SCAN single point of the perfect supercell, in our DFT code (144 atoms): 69 s on one H100.", "PBEsol relaxation of the bulk, in our DFT code (1 atoms): 9 s on one H200.", "PBEsol single point of the guest in the perfect crystal, in our DFT code (145 atoms): 57 s on one H100.", "PBEsol single point of the perfect supercell, in our DFT code (144 atoms): 40 s on one H100.", "RPBE relaxation of the bulk, in our DFT code (1 atoms): 7 s on one H200.", "RPBE single point of the guest in the perfect crystal, in our DFT code (145 atoms): 58 s on one H100.", "RPBE single point of the perfect supercell, in our DFT code (144 atoms): 38 s on one H100.", "r²SCAN single point of the bicrystal with its guests, in our DFT code (244 atoms): 104 s on one H100.", "PBEsol single point of the bicrystal with its guests, in our DFT code (244 atoms): 54 s on one H100.", "PBEsol single points of the grains' perfect crystals, in our DFT code (1 atoms): 43 s on 16 vCPUs (Intel Xeon).", "RPBE single point of the bicrystal with its guests, in our DFT code (244 atoms): 52 s on one H100.", "RPBE single points of the grains' perfect crystals, in our DFT code (1 atoms): 60 s on 16 vCPUs (AMD EPYC).", "r²SCAN single point of the bicrystal, in our DFT code (242 atoms): 110 s on one H100.", "PBEsol single point of the bicrystal, in our DFT code (242 atoms): 1,644 s on 32 vCPUs (AMD EPYC).", "RPBE single point of the bicrystal, in our DFT code (242 atoms): 2,799 s on 32 vCPUs (Intel Xeon).", "r²SCAN transmission in our DFT code, 3 runs (364 to 365 atoms): 548 to 610 s each on one H100.", "PBEsol transmission in our DFT code, 2 runs (364 to 365 atoms): 334 to 369 s each on one H100.", "LAK transmission in our DFT code, 2 runs (364 to 365 atoms): 682 to 699 s each on one H100.", "transmission in our DFT code, with no result as it ran out of memory, 4 runs: 118 to 417 s each on one H100.", "PBEsol+SOC transmission in our DFT code, in which at least one calculation stopped for want of memory, 4 runs: 545 to 879 s each on 32 vCPUs (AMD EPYC, Intel Xeon).", "r²SCAN relaxation of the boundary with its guests taken out again, in our DFT code (242 atoms): 219 s on 32 vCPUs (AMD EPYC)."]}